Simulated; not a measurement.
{"formula": "YNiIn4", "space_group": "Cmcm", "property": "optical response and colour of a metal", "method": {"name": "r²SCAN", "program": "dft", "known_error": "In our tests on 21 metals, its reflectance near 633 nm missed the measured one by 4 percentage points in the median, but by 19 to 28 in copper, TiN and AuAl₂, and in an earlier test by 38 in VN."}, "notes": ["The spectrum is that of independent particles, without local fields or spin–orbit coupling. The free electrons' damping isn't calculated, but taken as 0.1 eV. The transitions between bands are smeared by 0.1 eV, and their lifetimes, which would smooth peaks and dips, are left out.", "A reflectance is a flat surface's at normal incidence, and the colour is that of its mirror reflection in daylight. They and ε are means over polarisations. The film is free-standing and has that mean ε, and the sunlight is AM1.5G. The sphere is far smaller than the wavelength, and a value for a range is a mean over photon energy.", "The lowest plasmon is taken as the first energy at which ε₁ rises through zero with an ε₂ under 2, or under 5 if that zero is sharp. The strongest peak of energy loss can lie far higher. Over 8 eV ε₁ often grazes zero, so the plasmon can be many eV wide, and another zero could have counted. Its energy hasn't been tested against measurement."], "values": {"unscreened_plasma_energy_of_free_electrons_eV": 4.29, "least_unscreened_plasma_energy_over_polarisations_eV": 3.27, "polarisation_of_plasmon_and_onset": "along a", "lowest_plasmon_eV": 12.19, "interband_onset_eV": null, "reflectance_percent": {"450 nm": 61, "550 nm": 62, "633 nm": 62, "650 nm": 62}, "permittivity_at_633_nm": {"ε1": -5.7, "ε2": 28}, "interband_ε2": {"0.5 eV": 67, "0.75 eV": 50, "1 eV": 38, "1.25 eV": 37, "1.5 eV": 34, "2 eV": 27, "3 eV": 17, "5 eV": 6.8}, "plasmonic_quality_−ε1/ε2_at_633_nm": 0.2, "colour_CIELAB": {"L*": 83, "a*": 0, "b*": 1, "C*": 1}, "sunlight_absorbed_by_an_opaque_piece_percent": 36, "daylight_through_a_10_nm_film_percent": 17, "width_of_hyperbolic_range_eV": 0.0, "absorption_of_a_small_sphere_in_water_um2_per_um3": {"400 to 700 nm": 12, "700 to 1350 nm": 4.1}, "mean_interband_ε2_from_800_to_2500_nm": 44}, "structure": {"cell": {"a": 4.366, "b": 16.377, "c": 7.305}, "sites": [["Y", "4c", 0, 0.3768, 0.25], ["Ni", "4c", 0, 0.7279, 0.25], ["In", "4a", 0, 0, 0], ["In", "4c", 0, 0.5715, 0.25], ["In", "8f", 0, 0.187, 0.0484]], "relaxed_in": "r²SCAN", "starting_structure": "a calculated one from the Open Quantum Materials Database"}, "ground_state": {"method": "r²SCAN", "program": "dft", "energy_above_hull_meV_per_atom": 19, "magnetic_order": "none"}, "notes_on_the_results": {"notes": ["The free electrons' plasma energy is 4.29 eV (5.1 along a, 3.3 along b and 4.3 along c). The plasmon is given for light polarised along a, where the crystal conducts best. That polarisation's ε₁ first rises through zero at 2.01 eV, but with an ε₂ of 23 that is too damped to count as a plasmon. The lowest zero that is sharp, or has little loss, is the plasmon at 12.19 eV.", "For light polarised along a, the ε₂ of the transitions between bands is already over 1 at 0.3 eV, the lowest energy that is looked at, so no onset is given. A clear window, in which it stays under 1 just above the plasmon, is looked for only where the plasmon lies under 5 eV.", "At 633 nm, by axis, ε is −0.16 + 23i along a, −10 + 33i along b and −6.4 + 29i along c. Depending on the polarisation, it reflects 56% along a, 67% along b and 64% along c, a contrast of 11 points.", "The absorption of a small sphere of it in water has no strong, clear peak between 0.5 and 5 eV, but rises to 72 μm² per μm³ by 5 eV. The sphere's plasmon needs ε₁ near −3.5 and a small ε₂.", "From 0.46 eV to 1.65 eV, ε₁ is negative for one polarisation and positive for another, and that is the widest of several such stretches. But to count as hyperbolic it has to be larger in size than ε₂ in both, and no such range is 0.05 eV wide. Within that stretch it comes nearest at 0.62 eV, where ε is −58 + 65i along a, 16 + 61i along b and −34 + 78i along c."]}, "run_times": {"this_property": ["r²SCAN single point with independent-particle optics (12 atoms, 240 k-points, 60-point k-mesh for the optics, 176 bands, k·p interpolation between the k-points): 2.4 min on 4 vCPUs (AMD EPYC)."]}}